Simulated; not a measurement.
{"formula": "Ca2NpIr3", "space_group": "R-3m", "property": "Mössbauer parameters", "of": {"nucleus": "237Np"}, "method": {"name": "r²SCAN", "program": "dft", "known_error": "In our tests its isomer shifts missed 6 measured ones by 6 mm/s on average, of a range of 92."}, "notes": ["The parameters are for atoms at rest. They are calculated with harder PAW data than usual. Velocities are for the γ ray of 59.54 keV. The coupling is eQVzz, for the ground level's tabulated quadrupole moment Q of +3886 mb (Stone, IAEA, INDC(NDS)-0833, 2021).", "The isomer shift is against NpAl₂, from the density at the nucleus by a straight line that is fitted to the measured shifts of 6 sites. So few sites, of which only one is in a metal, make the known error itself unsure. The one of Np(VI) was missed by 16 mm/s when it was left out of the fit. We haven't compared this nucleus's calculated couplings with measured ones.", "Spin–orbit coupling is left out, which can move the gradients at and beside Np and Ir. In our tests it moved some heavy elements' by next to nothing, and Bi's in Bi₂Se₃ by over half.", "The gradients are those of the magnetic state, whose order, uneven filling of the orbitals or slight distortion can give a site a gradient or an asymmetry that the structure's symmetry forbids.", "The remaining notes are on the crystal's structure and ground state.", "A partly filled 5f shell has several states in r²SCAN, and a calculation can end in one that is up to 0.1 eV per atom above the lowest, with another gap and another ranking of the magnetic orders. In our tests, r²SCAN's volumes for metals with moments on uranium, plutonium or americium ran from 6% too small to 15% too large.", "The ground state's moments on neptunium are the spins alone, without the orbital moments that spin–orbit coupling brings. The real moments on neptunium, and their order, may be quite different, and in many such metals they vanish.", "DFT can miss strong correlation in the 5f bands of neptunium, so the real states at the Fermi level may be quite different.", "r²SCAN can give a metal moments that are too large, or that the real one lacks, and can choose the wrong order."], "values": {"sites": {"Np": {"isomer_shift_mm_per_s": -44, "quadrupole_coupling_mm_per_s": null}}}, "structure": {"cell": {"a": 5.761, "c": 12.374}, "sites": [["Ca", "6c", 0, 0, 0.3782], ["Np", "3a", 0, 0, 0], ["Ir", "9d", 0.5, 0, 0.5]], "relaxed_in": "r²SCAN", "starting_structure": "a guess, made by putting other elements into another crystal's structure, and relaxing or resizing it with learned potentials"}, "ground_state": {"method": "r²SCAN", "program": "dft", "energy_above_hull_meV_per_atom": 0, "magnetic_order": "ferromagnetic"}, "notes_on_the_results": {"notes": ["At Np the calculation gives a quadrupole coupling eQVzz of +3.73 mm/s, from Vzz = +1.91 along c and η = 0, with Vzz in 10²¹ V/m².", "No quadrupole coupling is given as a value, since the f shell may be partly filled, and this calculation can't be relied on for which of its orbitals are filled.", "No hyperfine field is given, since at Np it usually comes mostly from the 5f electrons' orbital moment, which needs spin–orbit coupling."]}, "run_times": {"this_property": ["r²SCAN single point with electric field gradients, 2 runs (6 atoms, spin-polarised, 800 eV cutoff): 1.9 min (12×12×12 k-mesh) and 3.3 min (3,872 k-points) on 16 vCPUs (Intel Xeon)."]}}